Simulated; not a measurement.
{"title": "H* + H* → H₂(g), at two bonded surface atoms (Ge–H and Ge–H) on H-covered Si(110)", "sort": "recombinative desorption", "process": "epitaxy on Si from the vapour, or its doping, pretreatment or contamination", "equation": "H* + H* → H₂(g)", "surface": "H-covered Si(110): unreconstructed. Each dangling bond bears H. The site is two bonded surface atoms (Ge and Ge), which each bear H. In the equation, * marks a group on the surface.", "series": [{"series": "recombinative desorption, as the site's atoms change (reaction: H* + H* → H₂(g); crystal: Si; face: (110); cover of the other sites: H; site: two bonded surface atoms)", "what_changes": "the site's atoms", "here": "at two bonded surface atoms (Ge–H and Ge–H)"}, {"series": "recombinative desorption, as the face changes (reaction: H* + H* → H₂(g); crystal: Si; cover of the other sites: H; site's atoms: Ge and Ge)", "what_changes": "the face", "here": "(110), at two bonded surface atoms (Ge–H and Ge–H)"}, {"series": "recombinative desorption, as the reaction changes (crystal: Si; face: (110); cover of the other sites: H; site: two bonded surface atoms; site's atoms: Ge and Ge)", "what_changes": "the reaction", "here": "H* + H* → H₂(g), at two bonded surface atoms (Ge–H and Ge–H)"}, {"series": "recombinative desorption, as the site changes (reaction: H* + H* → H₂(g); crystal: Si; face: (110); cover of the other sites: H; site's atoms: Ge and Ge)", "what_changes": "the site", "here": "at two bonded surface atoms (Ge–H and Ge–H)"}], "method": {"slab": "The slab has 5 atomic layers, and was built at the bulk's r²SCAN+rVV10 lattice constants. Its lowest layer is held, as is the underside's ending of H. The top's reconstruction and cover were chosen, and weren't tested against others. For this record DFT relaxed all but the 24 held atoms of the slab's 84 (Ge₂Si₅₈H₂₄), in a periodic cell of 11.53 by 10.87 Å at 90° (1.25 nm²) that is 25 Å high.", "dft": "Plane-wave PAW DFT in our DFT code, with a cutoff of 510 eV (around which the plane waves fade out), a 2×2 mesh of k-points shifted from Γ by 0.5 and 0.5 of a step, Gaussian smearing of 0.02 eV and a dipole correction. Each gas is one molecule in a box, at the same cutoff. Structures were converged on r²SCAN+rVV10's own forces, to 0.03 eV/Å unless a doubt says otherwise, by our optimiser, in which a learned potential only chooses the next point. Each energy is then a single point with a search for lower electronic states, magnetic ones included. The values in HSE06-D3(BJ), rev-vdW-DF2 and RPBE are such single points on r²SCAN+rVV10's structures, and not those methods' own minima or saddles. RPBE has no dispersion term, so can put a state that dispersion binds, as it does a large adsorbed molecule, far too high.", "search": "Paths were searched with the potential PET-MAD (PET-MAD-S 1.6, learned from r²SCAN without spin), with D3(BJ) added. From 3 choices of reacting atoms it relaxed 190 poses with the bonds half made, tried to climb from 3 of them to saddles, and drove the bonds from 20 other starts, and found 23 paths, repeats included. 2 of the lowest paths were then tried in DFT. The record gives one that runs downhill from the gas if there is one, and otherwise the lowest, preferring those without side reactions. Each saddle has a negative curvature in DFT, and was followed down on both sides. A lower path, or another reaction altogether, may exist.", "clusters": "A value “on a cluster” is the slab's in HSE06-D3(BJ), plus the named method's less HSE06-D3(BJ)'s on H14Ge2Si4, which is cut from each structure around the reacting atoms, with H on its 10 cut bonds. A gas is its own cluster. Those runs are our DFT code's, all-electron and scalar-relativistic, with the functionals in x2c-TZVPPall with added diffuse functions, and with no counterpoise correction. CCSD(T) is on restricted Hartree–Fock orbitals, with a frozen core and frozen natural orbitals, in x2c-TZVPPall, and MP2 adds the step to x2c-QZVPPall with diffuse functions, without extrapolating. Whatever the cluster leaves out, such as most of a molecule's binding by dispersion, stays the hybrid's. As a test of the cut, the change from r²SCAN+rVV10 to HSE06-D3(BJ) in the barrier differs by 0.01 eV between cluster and slab, or 1% of that value.", "zero_point_terms": "They are harmonic, from the vibrations of 10 atoms at and around the reacting bonds, with all the others held. Each is for r²SCAN+rVV10's own states, and needn't suit a method whose value is between others.", "warnings": "The optimiser's points go through the program's interface for dynamics, which can warn of a trajectory's energy whenever the search jumps to an unrelated structure. A real change of electronic state at a given structure shows against its single point, and is then listed as a doubt."}, "known_errors": ["This sort of step missed our check against measurements. Against 6 measured barriers to the desorption of H₂ from Si, Ge and diamond, and of HCl and HBr from Ge, with zero-point terms added and the lowest of our mechanisms for each, r²SCAN+rVV10 was off by 0.33 eV on average (15% of their mean size), and too high in 4. On the same structures the error was 0.34 eV (15%) in HSE06-D3(BJ), 0.43 eV (19%) in rev-vdW-DF2, 0.49 eV (21%) in RPBE. Of 8 differences over 0.3 eV between those cases, r²SCAN+rVV10 had the right sign in 8, and was off by 0.63 eV (39%) on average. Most of the references rest on desorption peaks with an assumed prefactor, and are uncertain by about 15%. The largest misses, on diamond, are each for one mechanism. ", "In 94 random steps of this kind, a second search with two to four times the tries found a path more than 0.1 eV lower, or one with no barrier, in 6, where barriers averaged 1.0 eV. Six slower ones hadn't ended, and neither search can find a mechanism that wasn't among its routes.", "On our structures, mostly of non-metals, VASP's single points repeated 133 of r²SCAN+rVV10's barriers to 0.008 eV on average (1% of their mean size), and 159 reaction energies to 0.012 eV (1%). A finer k-mesh moved such values by under 0.01 eV on average (under 1%), and by 0.17 eV at most.", "Energies are electronic ones, extrapolated to no smearing, with no zero-point, thermal or entropy terms and no spin–orbit coupling. They hold for this slab and coverage, and the slab's size wasn't varied for this case."], "doubts": ["Some of these results are doubtful; see the notes after them."], "reacting_bonds": {"site_and_mechanism": "the two groups join and leave", "bonds_to_form": ["H83–H84"], "bonds_to_break": ["Ge5–H83", "Ge2–H84"], "pairs_that_the_search_drew_together": ["Ge2–H83"]}, "outcome": "One saddle was found on the path.", "values": [{"quantity": "barrier", "definition": "The energy of the saddle less that of the surface before the step. The path itself starts 1.43 eV above the latter, and no barrier between those two was calculated.", "eV": {"r²SCAN+rVV10": 2.49, "CCSD(T) on a cluster": 2.7, "HSE06-D3(BJ)": 2.51, "rev-vdW-DF2": 2.25, "RPBE": 2.28, "ωB97M-V on a cluster": 2.69}, "agreement": "The slab's 3 methods with dispersion span 0.26 eV, or 10% of r²SCAN+rVV10's value.", "zero_point_term_to_add_eV": {"r²SCAN+rVV10": -0.11}}, {"quantity": "reverse barrier", "definition": "The energy of the saddle less that of the path's end.", "eV": {"r²SCAN+rVV10": 1.01, "CCSD(T) on a cluster": 1.18, "HSE06-D3(BJ)": 1.07, "rev-vdW-DF2": 1.14, "RPBE": 1.21, "ωB97M-V on a cluster": 1.18}, "agreement": "The slab's 3 methods with dispersion span 0.13 eV, or 13% of r²SCAN+rVV10's value.", "zero_point_term_to_add_eV": {"r²SCAN+rVV10": -0.02}}, {"quantity": "reaction energy", "definition": "The energy of the products apart less that of the surface before the step. It's negative where the step releases energy. The surface after is the lowest of 3 relaxed forms.", "eV": {"r²SCAN+rVV10": 1.53, "CCSD(T) on a cluster": 1.59, "HSE06-D3(BJ)": 1.54, "rev-vdW-DF2": 1.16, "RPBE": 1.01, "ωB97M-V on a cluster": 1.61}, "agreement": "The slab's 3 methods with dispersion agree on the sign, and span 0.38 eV, or 25% of r²SCAN+rVV10's value. RPBE, without dispersion, has the same sign as r²SCAN+rVV10.", "zero_point_term_to_add_eV": {"r²SCAN+rVV10": -0.15}}, {"quantity": "reaction energy before anything leaves", "definition": "The energy of the path's end less that of the surface before the step.", "eV": {"r²SCAN+rVV10": 1.48, "CCSD(T) on a cluster": 1.52, "HSE06-D3(BJ)": 1.44, "rev-vdW-DF2": 1.11, "RPBE": 1.07, "ωB97M-V on a cluster": 1.52}, "agreement": "The slab's 3 methods with dispersion agree on the sign, and span 0.37 eV, or 25% of r²SCAN+rVV10's value. RPBE, without dispersion, has the same sign as r²SCAN+rVV10.", "zero_point_term_to_add_eV": {"r²SCAN+rVV10": -0.09}}, {"quantity": "desorption energy of what leaves", "definition": "The energy of the products apart less that of the path's end. It includes the surface's relaxation afterwards, and no barrier to it was searched for.", "eV": {"r²SCAN+rVV10": 0.05, "CCSD(T) on a cluster": 0.06, "HSE06-D3(BJ)": 0.1, "rev-vdW-DF2": 0.05, "RPBE": -0.07, "ωB97M-V on a cluster": 0.09}, "agreement": "The slab's 3 methods with dispersion agree on the sign, and span 0.05 eV. RPBE, without dispersion, has the opposite sign to r²SCAN+rVV10.", "zero_point_term_to_add_eV": {"r²SCAN+rVV10": -0.06}}], "rate_constants": {"about": "log₁₀ of rates in s⁻¹ over one saddle at one site, by harmonic transition-state theory. Each takes its method's energies, and r²SCAN+rVV10's quantum vibrations of the atoms that the zero-point terms cover, with those under 50 cm⁻¹ raised to that. The spread is that of the methods with dispersion. It isn't the whole error, since tunnelling, other paths, anharmonic motion and the other atoms' entropy are left out. None is given where a barrier is too low for the theory, or from a molecule that the method binds by under 3kT. They haven't been checked against measurements, and aren't rates of growth or etching.", "tables": [{"of": "From the surface before the step over the saddle.", "rates": [{"celsius": 400, "log10_per_second": {"r²SCAN+rVV10": -4.3, "CCSD(T) on a cluster": -5.9, "HSE06-D3(BJ)": -4.5, "rev-vdW-DF2": -2.5, "RPBE": -2.8, "ωB97M-V on a cluster": -5.8}, "spread_in_decades": 3.4}, {"celsius": 600, "log10_per_second": {"r²SCAN+rVV10": -0.1, "CCSD(T) on a cluster": -1.4, "HSE06-D3(BJ)": -0.3, "rev-vdW-DF2": 1.2, "RPBE": 1.0, "ωB97M-V on a cluster": -1.3}, "spread_in_decades": 2.6}, {"celsius": 800, "log10_per_second": {"r²SCAN+rVV10": 2.5, "CCSD(T) on a cluster": 1.5, "HSE06-D3(BJ)": 2.4, "rev-vdW-DF2": 3.6, "RPBE": 3.4, "ωB97M-V on a cluster": 1.5}, "spread_in_decades": 2.1}, {"celsius": 1000, "log10_per_second": {"r²SCAN+rVV10": 4.3, "CCSD(T) on a cluster": 3.4, "HSE06-D3(BJ)": 4.2, "rev-vdW-DF2": 5.2, "RPBE": 5.1, "ωB97M-V on a cluster": 3.5}, "spread_in_decades": 1.8}]}]}, "states": {"about": "All of these are r²SCAN+rVV10's, unless a key names another method. An atom's number is its place in the cell, and a bonded neighbour is any atom within about 1.3 times the sum of the covalent radii, which at a saddle can be a mere contact. Energies count from the surface before the step, with any arriving gas far away. An imaginary wavenumber is from DFT's curvature along a direction that the optimiser's model gave, so its size is a lower limit. Stiff vibrations are the harmonic ones above 1300 cm⁻¹, of the atoms around the reacting bonds alone. Bader's charges are left out where their basins were doubtful, and on a slab with covalent bonds between like atoms, where their signs can mislead. Löwdin's are on another scale, and are too positive by the electrons that their orbitals miss, as their mean shows. A slab's gap and edges are those of the whole thin slab at its k-points, surface states and underside included, so they aren't the material's own. Those points omit Γ, so they can overstate even the slab's gap, and serve only to compare states. Where a molecule has no bound empty level, its LUMO is a state of its box. The dipole is the whole cell's, and is positive where its positive end is on top.", "in_order": [{"state": "the surface before the step", "is": "a minimum", "energy_eV": 0.0, "lengths_Å": {"H83–H84": 3.76, "Ge5–H83": 1.54, "Ge2–H84": 1.54, "Ge2–H83": 3.27}, "stiff_vibrations_per_cm": [2056, 2060, 2152, 2153], "bonded_neighbours_Å": {"Ge2": "H84 1.54, Si4 2.37, Si14 2.38, Ge5 2.41", "Ge5": "H83 1.54, Si3 2.37, Si17 2.38, Ge2 2.41", "H83": "Ge5 1.54", "H84": "Ge2 1.54"}, "loewdin_charges_e": {"Ge2": 0.04, "Ge5": 0.04, "H83": -0.02, "H84": -0.02, "mean of all atoms": 0.04}, "gap_eV": {"r²SCAN+rVV10": 2.05, "HSE06-D3(BJ)": 2.49}, "band_edges_from_the_vacuum_eV": {"r²SCAN+rVV10": {"highest_filled": -5.28, "lowest_empty": -3.23}, "HSE06-D3(BJ)": {"highest_filled": -5.51, "lowest_empty": -3.02}}, "dipole_e_Å": 0.0}, {"state": "the path's start", "is": "a minimum", "energy_eV": 1.43, "lengths_Å": {"H83–H84": 2.34, "Ge5–H83": 1.71, "Ge2–H84": 1.54, "Ge2–H83": 1.64}, "other_bonds_since_the_reactants": "Ge2–Ge5 parted"}, {"state": "the saddle", "is": "a saddle", "energy_eV": 2.49, "lengths_Å": {"H83–H84": 1.14, "Ge5–H83": 2.03, "Ge2–H84": 1.69, "Ge2–H83": 1.68}, "angles_deg": {"Ge5–H83–H84": 159, "Ge2–H84–H83": 70}, "imaginary_wavenumber_per_cm": 1225, "stiff_vibrations_per_cm": [1571, 1630, 2122, 2169], "bonded_neighbours_Å": {"Ge2": "H83 1.68, H84 1.69, Si4 2.37, Si14 2.37, Ge5 2.61", "Ge5": "Si3 2.43, Si17 2.45, Ge2 2.61", "H83": "Ge2 1.68", "H84": "Ge2 1.69"}, "loewdin_charges_e": {"Ge2": 0.1, "Ge5": -0.2, "H83": 0.16, "H84": 0.04, "mean of all atoms": 0.04}, "gap_eV": {"r²SCAN+rVV10": 1.82, "HSE06-D3(BJ)": 2.23}, "dipole_e_Å": 0.01}, {"state": "the path's end", "is": "a minimum", "energy_eV": 1.48, "lengths_Å": {"H83–H84": 0.75, "Ge5–H83": 3.73, "Ge2–H84": 3.01, "Ge2–H83": 2.86}, "stiff_vibrations_per_cm": [2126, 2158, 4347], "bonded_neighbours_Å": {"Ge2": "Si4 2.38, Si14 2.38, Ge5 2.41", "Ge5": "Ge2 2.41, Si3 2.44, Si17 2.51", "H83": "H84 0.75", "H84": "H83 0.75"}, "loewdin_charges_e": {"Ge2": 0.17, "Ge5": -0.14, "H83": 0.04, "H84": 0.04, "mean of all atoms": 0.04}, "gap_eV": {"r²SCAN+rVV10": 1.25, "HSE06-D3(BJ)": 1.67}, "dipole_e_Å": -0.02}, {"state": "the surface after the step", "is": "a minimum", "stiff_vibrations_per_cm": [2129, 2159], "bonded_neighbours_Å": {"Ge2": "Si4 2.38, Si14 2.38, Ge5 2.40", "Ge5": "Ge2 2.40, Si3 2.44, Si17 2.51"}, "loewdin_charges_e": {"Ge2": 0.16, "Ge5": -0.14, "mean of all atoms": 0.04}, "gap_eV": {"r²SCAN+rVV10": 1.15, "HSE06-D3(BJ)": 1.57}, "band_edges_from_the_vacuum_eV": {"r²SCAN+rVV10": {"highest_filled": -5.23, "lowest_empty": -4.08}, "HSE06-D3(BJ)": {"highest_filled": -5.43, "lowest_empty": -3.86}}, "dipole_e_Å": -0.05}, {"state": "the leaving gas", "is": "a molecule of H₂", "lengths_Å": {"H83–H84": 0.74}, "stiff_vibrations_per_cm": [4431], "bonded_neighbours_Å": {"H83": "H84 0.74", "H84": "H83 0.74"}, "loewdin_charges_e": {"H83": 0.04, "H84": 0.04, "mean of all atoms": 0.04}, "homo_lumo_gap_eV": {"r²SCAN+rVV10": 10.91, "HSE06-D3(BJ)": 11.49}}]}, "structures": {"about": "Positions in Å of the reacting groups and the atoms that hold them, with the vacuum along +z. The slab is periodic in its plane, so two bonded atoms may be printed a cell apart. The minima and saddles are r²SCAN+rVV10's.", "the path's start": "Ge2 3.59 1.22 14.93; Si3 7.65 1.39 14.87; Si4 1.81 2.75 14.87; Ge5 6.09 3.18 15.30; Si14 3.87 -0.03 12.93; Si17 5.77 4.03 13.03; H83 4.73 2.19 15.60; H84 3.52 0.28 16.14", "the saddle": "Ge2 3.84 1.55 14.60; Si3 7.63 1.40 14.88; Si4 1.84 2.79 14.87; Ge5 5.87 3.03 15.29; Si14 3.87 -0.09 12.88; Si17 5.76 4.04 13.06; H83 4.72 1.53 16.02; H84 3.90 0.74 16.07", "the path's end": "Ge2 4.06 1.74 14.54; Si3 7.68 1.41 14.88; Si4 1.93 2.76 14.83; Ge5 5.92 3.03 15.35; Si14 3.88 -0.03 12.95; Si17 5.72 4.02 13.05; H83 3.90 0.39 17.06; H84 3.28 0.02 16.88"}, "notes_on_the_results": {"doubts": ["As relaxed, the path's start differs from the surface as it was built and described: it has gained 1 Ge–H bond and has lost 1 Ge–Ge bond.", "The path's start lies 1.43 eV above the surface before the step. No path up to it was converged, so a higher saddle may lie there.", "By the path's start, Ge2–Ge5 parted too. The equation doesn't show that, and the energies include it."]}, "run_times": ["relaxations with the learned potential PET-MAD and D3(BJ) (84 atoms): 16 s on 8 vCPUs (Intel Xeon).", "search for the step's paths with the learned potential PET-MAD and D3(BJ) (84 atoms): 1,300 s on 16 vCPUs (Intel Xeon).", "r²SCAN+rVV10 relaxation in our DFT code, with the learned potential PET-MAD choosing the steps, 4 runs (82 to 84 atoms): 37 to 47 s each on 16 vCPUs (AMD EPYC).", "r²SCAN+rVV10 single point in our DFT code, with a search for lower electronic states, 8 runs (82 to 84 atoms): 44 to 118 s each on 16 vCPUs (AMD EPYC, Intel Xeon).", "r²SCAN+rVV10 search for saddles and their ends in our DFT code, with the learned potential PET-MAD choosing the steps (84 atoms): 539 s on 16 vCPUs (AMD EPYC).", "r²SCAN+rVV10 relaxation of a molecule in our DFT code, with the learned potential PET-MAD choosing the steps (2 atoms): 14 s on 8 vCPUs (AMD EPYC).", "r²SCAN+rVV10 single point of a molecule in our DFT code, with a search for lower electronic states (2 atoms): 22 s on 8 vCPUs (AMD EPYC).", "rev-vdW-DF2 single point of a molecule in our DFT code, with a search for lower electronic states (2 atoms): 11 s on 8 vCPUs (AMD EPYC).", "RPBE single point of a molecule in our DFT code, with a search for lower electronic states (2 atoms): 7 s on 8 vCPUs (AMD EPYC).", "HSE06-D3(BJ) single point of a molecule in our DFT code, with a search for lower electronic states (2 atoms): 10 s on 8 vCPUs (AMD EPYC).", "rev-vdW-DF2 single point in our DFT code, with a search for lower electronic states (84 atoms): 47 s on 16 vCPUs (AMD EPYC).", "RPBE single point in our DFT code, with a search for lower electronic states (84 atoms): 27 s on 16 vCPUs (AMD EPYC).", "HSE06-D3(BJ) single point in our DFT code, with a search for lower electronic states (84 atoms): 20 s on one H200.", "rev-vdW-DF2 single points on 3 structures in our DFT code, with a search for lower electronic states (84 atoms): 112 s on 16 vCPUs (AMD EPYC).", "RPBE single points on 3 structures in our DFT code, with a search for lower electronic states (84 atoms): 80 s on 16 vCPUs (AMD EPYC).", "HSE06-D3(BJ) single points on 3 structures in our DFT code, with a search for lower electronic states (84 atoms): 51 s on one H200.", "r²SCAN+rVV10 force constants by finite differences in our DFT code, 4 runs (82 to 84 atoms): 243 to 389 s each on 16 vCPUs (AMD EPYC).", "r²SCAN+rVV10 force constants by finite differences in our DFT code (2 atoms): 22 s on 8 vCPUs (AMD EPYC).", "single points of a molecule or a capped cluster in HSE06-D3(BJ), ωB97M-V, r²SCAN+rVV10, in a triple-zeta basis, in our DFT code, 5 runs (2 to 20 atoms): 4 to 17 s each on 8 vCPUs (AMD EPYC).", "CCSD(T) of a molecule or a capped cluster in a triple-zeta basis, with MP2 in a quadruple-zeta one, in our DFT code, 4 runs (18 to 20 atoms): 84 to 108 s each on 16 vCPUs (AMD EPYC).", "CCSD(T) of a molecule or a capped cluster in a triple-zeta basis, with MP2 in a quadruple-zeta one, in our DFT code (2 atoms): 4 s on 8 vCPUs (AMD EPYC)."]}